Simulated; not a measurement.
{"formula": "Gd4C2Br3", "space_group": "Pnma", "property": "Bader charges", "method": {"name": "r²SCAN, with Bader's analysis of the density", "program": "our DFT code", "known_error": "In our tests on over 100 crystals, our DFT code's and VASP's mean charges of an element differed by 0.01 e in the median, and by about 0.3 e at most, in perchlorates, where our DFT code's match a calculation with all the electrons."}, "notes": ["Sites are numbered by element in the order of the structure's list, and are given only where an element's atoms differ by 0.05 e or more.", "A Bader charge is not an oxidation state: in a salt it's usually smaller, and in an alloy it also counts how the atoms share the space.", "Our own script averages the atoms' charges, and gives any maximum of the density on a bond between two like atoms of a non-metal or metalloid to those atoms.", "Electrons between the atoms, as in an electride, count as an atom's unless the density has a maximum there.", "The remaining notes are on the crystal's structure and ground state.", "Without a U, r²SCAN can turn an insulating oxide or halide with moments into a metal.", "r²SCAN can choose the wrong magnetic order in a metal."], "caution": "The crystal's structure or ground state is in some doubt; see the notes after the results.", "structure": {"cell": {"a": 10.9, "b": 3.737, "c": 20.598}, "sites": [["Gd", "4c", 0.1045, 0.25, 0.1704], ["Gd", "4c", 0.1291, 0.25, 0.7559], ["Gd", "4c", 0.1313, 0.25, 0.9206], ["Gd", "4c", 0.1363, 0.25, 0.3313], ["C", "4c", 0.3713, 0.25, 0.3447], ["C", "4c", 0.3807, 0.25, 0.749], ["Br", "4c", 0.3687, 0.25, 0.142], ["Br", "4c", 0.3699, 0.25, 0.5458], ["Br", "4c", 0.3848, 0.25, 0.9452]], "relaxed_in": "r²SCAN", "starting_structure": "a measured one from the Crystallography Open Database"}, "values": {"mean_charges_e": {"Gd": 1.65, "C": -2.17, "Br": -0.75}, "charges_of_unlike_sites_e": {"Gd1": 1.62, "Gd2": 1.64, "Gd3": 1.66, "Gd4": 1.67, "Br1": -0.77, "Br2": -0.78, "Br3": -0.71}, "mean_basin_volumes_Å3": {"Gd": 17.6, "C": 20.1, "Br": 33.0}}, "ground_state": {"method": "r²SCAN", "program": "our DFT code", "energy_above_hull_meV_per_atom": 0, "magnetic_order": "antiferromagnetic", "kind_of_order_is_decided_in_this_method": false}, "notes_on_the_results": {"notes": ["The remaining notes are on the crystal's structure and ground state.", "The magnetic order is undecided, since the lowest states are too close to rank with confidence."]}, "run_times": {"this_property": ["Our DFT code, r²SCAN single point with Bader charges (36 atoms, 112 k-points, spin-polarised): 22 min on 16 vCPUs (Intel Xeon)."]}}